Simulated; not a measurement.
{"formula": "CrV5O12", "space_group": "C2", "property": "electric field gradients and quadrupole couplings", "method": {"name": "r²SCAN+U (U = 1 eV on Cr and 1 eV on V)", "program": "dft", "known_error": "In our tests on 74 crystals, none a known magnet or with a U, 83 quadrupole couplings lay typically 10% from the measured ones, but small ones can be far off, and in four salts with nearly degenerate d orbitals Fe's Mössbauer splittings were mostly 1.6 to 3 times too large."}, "notes": ["The gradients are for atoms at rest. Vzz is the tensor's principal value of largest size. A coupling is the size of eQVzz/h, for the isotope's tabulated quadrupole moment Q (Stone, IAEA, INDC(NDS)-0833, 2021). A site's number counts its element's sites in the structure's order.", "The gradients are those of the magnetic state, whose order, uneven filling of the orbitals or slight distortion can give a site a gradient or an asymmetry that the structure's symmetry forbids. Where it makes a site's atoms differ, the largest is given. An NQR line leaves out the hyperfine field of that order, which would split it.", "The remaining notes are on the crystal's structure and ground state.", "In our tests on oxides, the gap in r²SCAN with a U missed measured ones by 0.5 eV on average, and was about as often too wide as too narrow.", "r²SCAN+U can choose the wrong magnetic order, or give one to a crystal that really has none."], "caution": "Some of these results are doubtful; see the notes after them.", "values": {"sites": {"Cr": {"Vzz_1e21_V_per_m2": -4.55, "asymmetry": 0.27, "isotope": "53Cr", "quadrupole_coupling_size_MHz": 16.5, "highest_NQR_line_MHz": 8.35}, "V1": {"Vzz_1e21_V_per_m2": -3.68, "asymmetry": 0.18, "Vzz_axis": "towards a neighbouring O", "isotope": "51V", "quadrupole_coupling_size_MHz": 4.63, "highest_NQR_line_MHz": 0.989}, "V2": {"Vzz_1e21_V_per_m2": 4.23, "asymmetry": 0.24, "Vzz_axis": "at 83° to its shortest bond (to O)", "isotope": "51V", "quadrupole_coupling_size_MHz": 5.32, "highest_NQR_line_MHz": 1.13}, "V3": {"Vzz_1e21_V_per_m2": 3.61, "asymmetry": 0.81, "Vzz_axis": "at 58° to its shortest bond (to O)", "isotope": "51V", "quadrupole_coupling_size_MHz": 4.54, "highest_NQR_line_MHz": 0.905}, "O1": {"Vzz_1e21_V_per_m2": -3.26, "asymmetry": 0.59, "isotope": "17O", "quadrupole_coupling_size_MHz": 2.02, "highest_NQR_line_MHz": 0.571}, "O2": {"Vzz_1e21_V_per_m2": -3.23, "asymmetry": 0.86, "isotope": "17O", "quadrupole_coupling_size_MHz": 2.0, "highest_NQR_line_MHz": 0.541}, "O3": {"Vzz_1e21_V_per_m2": -2.79, "asymmetry": 0.24, "isotope": "17O", "quadrupole_coupling_size_MHz": 1.73, "highest_NQR_line_MHz": 0.513}, "O4": {"Vzz_1e21_V_per_m2": 3.27, "asymmetry": 0.64, "isotope": "17O", "quadrupole_coupling_size_MHz": 2.03, "highest_NQR_line_MHz": 0.569}, "O5": {"Vzz_1e21_V_per_m2": 3.67, "asymmetry": 0.28, "isotope": "17O", "quadrupole_coupling_size_MHz": 2.27, "highest_NQR_line_MHz": 0.672}, "O6": {"Vzz_1e21_V_per_m2": -4.78, "asymmetry": 0.54, "isotope": "17O", "quadrupole_coupling_size_MHz": 2.96, "highest_NQR_line_MHz": 0.844}}}, "structure": {"cell": {"a": 10.219, "b": 8.973, "c": 5.443, "beta": 110.25}, "sites": [["Cr", "2a", 0, 0.0005, 0], ["V", "2b", 0, 0.1624, 0.5], ["V", "4c", 0.208, 0.679, 0.0279], ["V", "4c", 0.2185, 0.4689, 0.5635], ["O", "4c", 0.098, 0.0096, 0.3818], ["O", "4c", 0.113, 0.1573, 0.8954], ["O", "4c", 0.1307, 0.3087, 0.4647], ["O", "4c", 0.1368, 0.6076, 0.721], ["O", "4c", 0.1585, 0.5757, 0.2379], ["O", "4c", 0.1641, 0.8668, 0.0492]], "relaxed_in": "r²SCAN+U (U = 1 eV on Cr and 1 eV on V)", "starting_structure": "a calculated one from the Alexandria database"}, "ground_state": {"method": "r²SCAN+U", "program": "dft", "energy_above_hull_meV_per_atom": 59, "magnetic_order": "ferromagnetic"}, "notes_on_the_results": {"notes": ["By Löwdin's projections, V1's d orbitals hold 3.23 electrons, and dxy + dx²−y² − (dxz + dyz)/2 − dz² is −0.56, with z along the axis of Vzz; V2's d orbitals hold 3.22 electrons, and dxy + dx²−y² − (dxz + dyz)/2 − dz² is +0.12, with z along the axis of Vzz; V3's d orbitals hold 3.21 electrons, and dxy + dx²−y² − (dxz + dyz)/2 − dz² is +0.07, with z along the axis of Vzz. These counts move charge from anions to cations, so they compare only between sites with like neighbours, and to about 0.03 electron. A positive imbalance makes Vzz more positive, but uneven p orbitals, which aren't counted, often outweigh it.", "Where the asymmetry is near 1, Vzz's sign and axis say little.", "The remaining notes are on the crystal's structure and ground state.", "The electrons with a U may settle in several states, and this is the lowest that a search found in this cell."]}, "run_times": {"this_property": ["r²SCAN+U single point with electric field gradients (18 atoms, 196 k-points, spin-polarised): 51 s on 16 vCPUs (AMD EPYC).", "r²SCAN+U single point (18 atoms, 196 k-points, spin-polarised): 66 s on 16 vCPUs (AMD EPYC).", "Together these used 31 vCPU-minutes."]}}